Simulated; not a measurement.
{"formula": "Sc4AuSnN", "space_group": "Cmcm", "property": "optical response and colour of a metal", "method": {"name": "r²SCAN", "program": "dft", "known_error": "In our tests on 21 metals, its reflectance near 633 nm missed the measured one by 4 percentage points in the median, but by 19 to 28 in copper, TiN and AuAl₂, and in an earlier test by 38 in VN."}, "notes": ["The spectrum is that of independent particles, without local fields or spin–orbit coupling. The free electrons' damping isn't calculated, but taken as 0.1 eV. The transitions between bands are smeared by 0.1 eV, and their lifetimes, which would smooth peaks and dips, are left out.", "A reflectance is a flat surface's at normal incidence, and the colour is that of its mirror reflection in daylight. They and ε are means over polarisations. The film is free-standing and has that mean ε, and the sunlight is AM1.5G. The sphere is far smaller than the wavelength, and a value for a range is a mean over photon energy. The dip is the lowest clear local minimum from 390 to 750 nm, and its place is only rough.", "The lowest plasmon is taken as the first energy at which ε₁ rises through zero with an ε₂ under 2, or under 5 if that zero is sharp. The strongest peak of energy loss can lie far higher. Over 8 eV ε₁ often grazes zero, so the plasmon can be many eV wide, and another zero could have counted. Its energy hasn't been tested against measurement."], "values": {"unscreened_plasma_energy_of_free_electrons_eV": 1.65, "least_unscreened_plasma_energy_over_polarisations_eV": 1.52, "polarisation_of_plasmon_and_onset": "along a", "lowest_plasmon_eV": 13.54, "interband_onset_eV": null, "reflectance_percent": {"450 nm": 44, "550 nm": 49, "633 nm": 45, "650 nm": 46}, "permittivity_at_633_nm": {"ε1": 6.1, "ε2": 16}, "dip_in_reflectance": {"wavelength_nm": 630, "reflectance_percent": 45}, "interband_ε2": {"0.5 eV": 29, "0.75 eV": 26, "1 eV": 25, "1.25 eV": 21, "1.5 eV": 16, "2 eV": 17, "3 eV": 11, "5 eV": 7.8}, "colour_CIELAB": {"L*": 75, "a*": -5, "b*": 4, "C*": 7}, "sunlight_absorbed_by_an_opaque_piece_percent": 52, "daylight_through_a_10_nm_film_percent": 26, "width_of_hyperbolic_range_eV": 0.0, "absorption_of_a_small_sphere_in_water_um2_per_um3": {"400 to 700 nm": 16, "700 to 1350 nm": 5.6}, "mean_interband_ε2_from_800_to_2500_nm": 23}, "structure": {"cell": {"a": 6.193, "b": 14.28, "c": 6.177}, "sites": [["Sc", "4c", 0, 0.0774, 0.25], ["Sc", "4c", 0, 0.4068, 0.25], ["Sc", "8d", 0.25, 0.25, 0], ["Au", "4c", 0, 0.8836, 0.25], ["Sn", "4c", 0, 0.6085, 0.25], ["N", "4c", 0, 0.25, 0.25]], "relaxed_in": "r²SCAN", "starting_structure": "a calculated one from the Alexandria database"}, "ground_state": {"method": "r²SCAN", "program": "dft", "energy_above_hull_meV_per_atom": 85, "magnetic_order": "none"}, "notes_on_the_results": {"notes": ["The free electrons' plasma energy is 1.65 eV (1.8 along a, 1.5 along b and 1.6 along c). The plasmon is given for light polarised along a, where the crystal conducts best. That polarisation's ε₁ first rises through zero at 0.43 eV, but with an ε₂ of 24 that is too damped to count as a plasmon. The lowest zero that is sharp, or has little loss, is the plasmon at 13.54 eV.", "For light polarised along a, the ε₂ of the transitions between bands is already over 1 at 0.3 eV, the lowest energy that is looked at, so no onset is given. A clear window, in which it stays under 1 just above the plasmon, is looked for only where the plasmon lies under 5 eV.", "At 633 nm, by axis, ε is 6.5 + 13i along a, 7.7 + 23i along b and 4.2 + 14i along c. Depending on the polarisation, it reflects 41% along a, 52% along b and 44% along c, a contrast of 11 points.", "The absorption of a small sphere of it in water has no strong, clear peak between 0.5 and 5 eV, but rises to 54 μm² per μm³ by 5 eV. The sphere's plasmon needs ε₁ near −3.5 and a small ε₂.", "From 2.37 eV to 3.20 eV, ε₁ is negative for one polarisation and positive for another, and that is the widest of several such stretches. But to count as hyperbolic it has to be larger in size than ε₂ in both, and no such range is 0.05 eV wide. Within that stretch it comes nearest at 2.76 eV, where ε is 3.4 + 11i along a, −2.4 + 12i along b and 2.3 + 12i along c."]}, "run_times": {"this_property": ["r²SCAN single point with independent-particle optics (14 atoms, 200 k-points, 100-point k-mesh for the optics, 202 bands, k·p interpolation between the k-points): 4.8 min on 4 vCPUs (Intel Xeon)."]}}